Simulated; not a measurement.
{"formula": "C16H6O8Pb2", "space_group": "C2/m", "property": "point defect", "of": {"defect": "Pb vacancy"}, "method": {"name": "DD-RSH-CAM supercell at one k-point, with the atoms held where r²SCAN+rVV10 left them after a search in PBEsol, and corrected for its size", "program": "VASP 6.6.1, with our DFT code for the band gap and the permittivities, and pydefect 0.10.1 for the correction"}, "notes": ["Charges from +2 to −2 were calculated, in a supercell of 96 atoms whose images lie 9.5 Å apart. There, at one mean-value k-point, away from Γ, VASP relaxed 17 defect structures with PBEsol, and then, with r²SCAN+rVV10, the best at each charge that the defect held. A relaxation stops, often at its first step in the second functional, once it is predicted to gain under 4 meV more in the first or 8 meV in the second, and that gain is counted. One that runs out of steps may have up to 50 meV left. The size correction (after Kumagai and Oba) uses a static permittivity of 5.8 to 9.5 by axis.", "VASP then ran DD-RSH-CAM on three of the defect's structures and on the perfect cell, with the atoms held. Those are the states that were stable in r²SCAN or might become so, and the hybrid hasn't tested any other charge. The valence-band top is the perfect cell's highest level, moved by r²SCAN's step from its k-point to the true top, and the gap of 4.2 eV is DD-RSH-CAM's by our DFT code. These values leave out spin–orbit coupling, which hardly changes the ground state's gap. DD-RSH-CAM's share of exact exchange falls from 100% at short range to 27% at long range, which is the inverse of the crystal's electronic permittivity, and is half way between at 0.4 Å.", "Only the nearest neighbours are listed, so longer bonds may be left out.", "In our tests on nine oxides of Zn, Cd or main-group metals, DD-RSH-CAM's gap was always wider than the measured one, by 0.7 eV on average. So this gap may be too wide, and levels may lie nearer one edge or both than is given.", "The remaining notes are on the crystal's structure and ground state.", "The gap in r²SCAN+rVV10 is typically 20 to 30% too narrow, by our tests."], "caution": "Some of these results are doubtful; see the notes after them.", "values": {"host_band_gap_eV": 4.16, "stable_charges": null, "transition_levels": [{"charges": "+1/-2", "above_valence_band_eV": null, "below_conduction_band_eV": null}]}, "structure": {"cell": {"a": 9.13, "b": 18.686, "c": 4.608, "beta": 117.89}, "sites": [["Pb", "4g", 0, 0.2254, 0], ["H", "4i", 0.113, 0, 0.396], ["H", "8j", 0.0911, 0.3847, 0.7246], ["C", "4i", 0.1986, 0, 0.6556], ["C", "4i", 0.4344, 0, 0.3263], ["C", "8j", 0.1305, 0.4361, 0.8449], ["C", "8j", 0.1889, 0.1323, 0.6407], ["C", "8j", 0.2466, 0.4358, 0.1757], ["O", "8j", 0.1202, 0.1274, 0.3308], ["O", "8j", 0.2047, 0.1908, 0.7917]], "relaxed_in": "r²SCAN+rVV10", "starting_structure": "a measured one from the Crystallography Open Database"}, "ground_state": {"method": "r²SCAN+rVV10", "program": "our DFT code", "energy_above_hull_meV_per_atom": 172, "magnetic_order": "none"}, "notes_on_the_results": {"notes": ["As the Fermi level rises through the gap, the defect's charge seems to go from +1 to −2. (+1/−2) isn't settled: at a charge of −1, its hole might trap itself in so polar a crystal, and no distortion that would trap it was calculated. Whatever that state's energy, the charges 0 and −2 cross 0.67 eV above the valence-band top and 3.49 eV below the conduction-band bottom. The charge of +1 may not be stable at all, since the state at a charge of −1 may lie lower.", "Counting from the valence-band top, the study from r²SCAN+rVV10's energies, in HSE06's gap of 3.3 eV, has (0/−1) not settled; (−1/−2) not settled. Not all of that study's levels are settled.", "At a charge of +1, with one unpaired electron and 82% of the atoms' spin on one O, one O atom nearby moves 2.2 Å, into the empty site, and then has 1 O at 1.34 Å, and 4 atoms have between them formed 1 O–O bond of 1.34 Å and 1 C–O bond of 1.40 Å. At a charge of −2, one O atom nearby moves 3.5 Å, and then has 1 C at 1.26 Å, while 2 other O atoms move 2.4 to 3.4 Å, and 4 atoms have between them formed 2 C–O bonds of 1.23 to 1.26 Å.", "At a charge of −2, DD-RSH-CAM leaves a force of 3.4 eV/Å, net of any in the perfect cell, on an atom, so that state might gain up to some tenths of an eV by relaxing.", "At a charge of 0 at least one starting structure didn't settle, or rearranged the whole cell, and is left out.", "These further numbers aren't settled. By DD-RSH-CAM's own states, at +1, 0 and −2, (+1/−2) lies 0.69 eV above the valence-band top.", "The study in r²SCAN has these doubts, which the hybrid hasn't tested. Two or more of the vacancy's holes can bond the anions around it in many ways, and the search began from few of those. In our tests on cations' vacancies a wider one lowered some states by over 1 eV, and changed the stable charges of 25 of 38, mostly by adding a positive one low in the gap. So at the charges that hold that many holes the energy may be too high, and a stable charge or a level may be missing or wrong."], "on_the_method": {"known_error": "This sort of defect wasn't checked systematically, but donors' levels deeper than 0.1 eV were 0.4 eV from measured ones on average, and anion vacancies' 0.2 eV."}}, "run_times": {"this_property": ["Our DFT code, r²SCAN DFPT permittivity and Born charges with their ground state (32 atoms, 54 k-points, further k-points of its own for the field's response): 42 s on 16 vCPUs (Intel Xeon).", "Our DFT code, RPA@r²SCAN dielectric matrix at one q-point with its ground state (32 atoms, 3 k-points, 1,449 empty bands, 150 eV screening cutoff): 60 s on 16 vCPUs (Intel Xeon).", "Our DFT code, DD-RSH-CAM single point (32 atoms, 36 k-points): 2.8 min on 16 vCPUs (Intel Xeon).", "Our DFT code, DD-RSH-CAM's screened stand-in single point with band energies (32 atoms, 36 k-points, bands at 1 k-point): 2.9 min on 16 vCPUs (Intel Xeon).", "Our DFT code, r²SCAN single point (32 atoms, 36 k-points): 16 s on 4 vCPUs (AMD EPYC).", "Our DFT code, r²SCAN single point (32 atoms, 120 k-points): 10 s on 16 vCPUs (AMD EPYC).", "Our DFT code, r²SCAN single point with band energies, 3 runs (32 atoms, 36 k-points): from 9 s (bands at 33 k-points) to 14 s (bands at 99 k-points) on 16 vCPUs (AMD EPYC), summing to 32 s.", "Our DFT code, HSE06 single point with band energies (32 atoms, 36 k-points, bands at 1 k-point): 2.1 min on 16 vCPUs (AMD EPYC).", "Our DFT code, r²SCAN single point with band energies (32 atoms, 63 k-points, bands at 4 k-points): 6 s on 16 vCPUs (AMD EPYC).", "Our DFT code, r²SCAN DFPT Γ-point phonons, permittivity and Born charges with their ground state (32 atoms, 54 k-points, further k-points of its own for the field's response): 73 s on 16 vCPUs (AMD EPYC).", "pydefect, finite-size charge corrections, 20 runs: 2 to 4 s each on 4 vCPUs, summing to 50 s.", "Its runs, timed or not, include those on the perfect crystal, and the semilocal search for the defect's structures."]}}